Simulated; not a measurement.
{"formula": "ScZr2Ru", "space_group": "Immm", "property": "electric field gradients and quadrupole couplings", "method": {"name": "r²SCAN", "program": "dft", "known_error": "In our tests on 74 crystals, 83 quadrupole couplings of various elements lay typically 10% from the measured ones, and within 25% four times in five, though small ones can be far off."}, "notes": ["The gradients are for atoms at rest. Vzz is the tensor's principal value of largest size. A coupling is the size of eQVzz/h, for the isotope's tabulated quadrupole moment Q (Stone, IAEA, INDC(NDS)-0833, 2021)."], "caution": "Some of these results are doubtful; see the notes after them.", "structure": {"cell": {"a": 3.352, "b": 4.926, "c": 9.866}, "sites": [["Sc", "2a", 0, 0, 0], ["Zr", "4j", 0.5, 0, 0.289], ["Ru", "2c", 0.5, 0.5, 0]], "relaxed_in": "r²SCAN", "starting_structure": "a calculated one from the Alexandria database"}, "values": {"sites": {"Sc": {"Vzz_1e21_V_per_m2": -2.42, "asymmetry": 0.87, "Vzz_axis": "along b", "isotope": "45Sc", "quadrupole_coupling_size_MHz": 12.9, "highest_NQR_line_MHz": 2.53}, "Zr": {"Vzz_1e21_V_per_m2": 7.41, "asymmetry": 0.28, "isotope": "91Zr", "quadrupole_coupling_size_MHz": 31.6, "highest_NQR_line_MHz": 9.33}, "Ru": {"Vzz_1e21_V_per_m2": -7.9, "asymmetry": 0.72, "isotope": "101Ru", "quadrupole_coupling_size_MHz": 87.8, "highest_NQR_line_MHz": 24.3}}}, "ground_state": {"method": "r²SCAN", "program": "dft", "energy_above_hull_meV_per_atom": 19, "magnetic_order": "none"}, "notes_on_the_results": {"notes": ["At Zr and Ru, a coarser mesh of k-points may change the gradient by up to a quarter, or by 0.04 × 10²¹ V/m² where it is small.", "Where the asymmetry is near 1, Vzz's sign and axis say little."]}, "run_times": {"this_property": ["r²SCAN single point with electric field gradients, 2 runs (4 atoms): 14 s (5,184 k-points) and 22 s (12,288 k-points) on 16 vCPUs (Intel Xeon)."]}}